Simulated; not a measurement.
{"formula": "Cu2GeSe3", "space_group": "Cc", "property": "point defect", "of": {"defect": "interstitial Se"}, "method": {"name": "r²SCAN supercell at one k-point, searched from several starting structures in PBEsol, corrected for its size, and set against HSE06's band edges", "program": "VASP 6.6.1, with our DFT code for the band edges and the permittivity, and pydefect 0.10.1 for the correction", "known_error": "This sort of defect wasn't checked systematically, but donors' levels deeper than 0.1 eV were 0.4 eV from measured ones on average, and anion vacancies' 0.6 eV; formation energies were 0.5 eV off for Schottky and Frenkel pairs, nearly all in halides, and a like calculation of neutral oxygen vacancies was 0.8 eV off; those tests had no host whose gap r²SCAN closes."}, "notes": ["Charges from 0 to −2 were calculated, in a supercell of 48 atoms whose images lie 10.4 Å apart. There, at one mean-value k-point, away from Γ, VASP relaxed nine defect structures with PBEsol, and then, with r²SCAN, the best at each charge that the defect held. A relaxation stops, often at its first step in the second functional, once it is predicted to gain under 4 meV more in the first or 8 meV in the second, and that gain is counted. One that runs out of steps may have up to 50 meV left. The size correction (after Kumagai and Oba) uses a static permittivity of 14.4 to 19.3 by axis, from our DFT code's perturbation theory with r²SCAN. That functional gives this crystal a direct gap of only 0.12 eV, so the permittivity is a rough one, from a coarse k-mesh that avoids the points of high symmetry.", "Aligned by the mean electrostatic potential, HSE06's valence-band top lies 0.48 eV below r²SCAN's, and its conduction-band bottom 0.09 eV below r²SCAN's, whose gap is 0.07 eV with the supercell's settings. Unless it is said below, a deep level stays put while those edges move, so its depth changes by that edge's shift.", "Only its likeliest places were calculated, so a lower one may have been missed. Only the nearest neighbours are listed, so longer bonds may be left out.", "The remaining notes are on the crystal's structure and ground state.", "r²SCAN puts Cu's and Ag's filled d levels too high, so such a compound's gap is typically 0.6 to 1.1 eV too narrow, and can close."], "structure": {"cell": {"a": 6.784, "b": 11.822, "c": 6.826, "beta": 109.16}, "sites": [["Cu", "4a", 0, 0.0842, 0], ["Cu", "4a", 0.0117, 0.2521, 0.5025], ["Ge", "4a", 0.0228, 0.4129, 0.0196], ["Se", "4a", 0.3798, 0.0847, 0.1314], ["Se", "4a", 0.3851, 0.2498, 0.6321], ["Se", "4a", 0.3931, 0.4151, 0.1281]], "relaxed_in": "r²SCAN", "starting_structure": "a measured one from the Crystallography Open Database"}, "values": {"host_band_gap_eV": 0.46, "stable_charges": [0], "further_charges_may_be_stable": true, "transition_levels": [], "formation_energy_with_fermi_level_at_valence_band_top_eV": {"0": 2.46, "-2": 4.23}, "formation_energy_with_fermi_level_in_mid_gap_eV": 2.46, "growth_for_these_energies": {"favours_the_defect": "most", "chemical_potentials_from_elements_at_0_K_eV": {"Se": -0.48}, "in_equilibrium_with": ["the phases into which the crystal would decompose, in its place", "solid GeSe₂ from the Materials Project", "solid Cu₅Ge₂Se₇ (structure by analogy)"]}}, "ground_state": {"method": "r²SCAN", "program": "our DFT code", "energy_above_hull_meV_per_atom": 12, "magnetic_order": "none"}, "notes_on_the_results": {"notes": ["The defect is neutral at every Fermi level, with no level in the gap. No negative state was found to be stable in the gap (though the crossing (0/−2) lies only 0.42 eV inside the conduction band).", "At a charge of 0, it has 1 Se at 2.33 Å, 1 Ge at 2.34 Å and 1 Cu at 2.68 Å, and one Se atom has moved 0.9 Å away from it.", "These energies put the crystal 12 meV per atom above its competing phases of other formulas, which is within the functional's error, so it is taken as level with them, which narrows the chemical potentials' range or fixes them. From its element at 0 K, whatever else that would form, it costs 0.48 eV less.", "No run was made at a positive charge, since the search stops where PBEsol shows no level of the defect's own for more holes, so such a state isn't ruled out."]}, "run_times": {"this_property": ["Our DFT code, r²SCAN single point (12 atoms, 36 k-points): 11 s on 4 vCPUs (Intel Xeon 6975P-C).", "Our DFT code, HSE06 single point with band energies, 2 runs (12 atoms, 4×4×4 k-mesh): 3.0 min (bands at 4 k-points) and 3.8 min (bands at 5 k-points) on 16 vCPUs (AMD EPYC).", "Our DFT code, HSE06 single point (12 atoms, 4×4×4 k-mesh): 2.2 min on 16 vCPUs (AMD EPYC).", "Our DFT code, r²SCAN single point with band energies (12 atoms, 80 k-points, bands at 4 k-points): 23 s on 4 vCPUs (AMD EPYC).", "Our DFT code, r²SCAN DFPT permittivity and Born charges with their ground state (12 atoms, 36 k-points): 4.6 min on 16 vCPUs (AMD EPYC).", "Our DFT code, r²SCAN DFPT Γ-point phonons with their ground state (12 atoms, 36 k-points): 34 min on 16 vCPUs (AMD EPYC).", "pydefect, finite-size charge corrections, 5 runs: 2 to 3 s each on 4 vCPUs (AMD EPYC), summing to 13 s.", "Its runs, timed or not, include those on the perfect crystal, and any on an element, but not those behind its hull of competing phases."]}}